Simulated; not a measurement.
{"film": "amorphous In–Ga–Zn oxide (In:Ga:Zn = 5:1:6)", "defect": "one added H", "method": "Plane-wave PAW DFT in VASP 6.6.1, with the potentials In_d, Ga_d_GW, Zn, O and H, at 450 eV, in a periodic amorphous cell of about 72 metal atoms, made self-consistent at the one k-point (¼, ¼, ¼). Each run begins with a rough one in PBEsol, which in a charged cell gives a BRMIX warning, as it starts from neutral atoms. Every run is a single point at a structure that r²SCAN relaxed in our DFT code, in a cell that a learned potential had quenched. A defect's structure is a minimum from a search about one site. It needn't be the lowest there, nor its charge the stable one. The cell has one defect for about 100 O, and a uniform background cancels any charge. Its O are matched to the perfect film's by the least movement, which also names any vacant site, and a distance from the defect is from the nearest of that site and its H. r²SCAN and LAK are meta-GGAs, and HSE06 is a screened hybrid. A hyperfine coupling, as ESR or ENDOR sees it, is between the cell's one unpaired electron and a nucleus, with the atoms at rest, scalar relativity and no spin–orbit coupling. It has an isotropic (Fermi contact) part and a dipolar one, and its principal values include both. The core's polarisation is included for O, and left out for the metals. The nuclear g-factors are 5.586 for ¹H, −0.758 for ¹⁷O, 1.231 for ¹¹⁵In, 1.344 for ⁶⁹Ga and 0.350 for ⁶⁷Zn, from PySCF's table. An atom's spin is that within its own sphere, so the atoms' spins add up to less than one, and H's small sphere holds only about 37% of a neutral H atom's. The spread is the share of the atoms over which the spin lies, by the participation ratio of their spins' sizes. The pattern's standard deviation is that in field of all the ESR lines together, resolved splittings included, from the couplings of all the cell's In, Ga and H, taken as those isotopes, over all directions, at a g of 2 and in a much greater field. It isn't one line's width, and where one nucleus gives most of it, ESR may see separate lines. In, Ga and Zn count as bonded to O within 2.65, 2.35 and 2.5 Å, and to H within 2.45, 2.2 and 2.25, and H to O within 1.3.", "film's_making": "The film is modelled by 7 cubic, periodic and stoichiometric cells of 162 atoms, with no surface and no hydrogen of their own. A learned potential cooled each from a melt, at 10 K/ps from 1,900 to 700 K, at no pressure. 1 more of this film's cells was dropped for beginning to crystallise. r²SCAN relaxed the cells to zero pressure, though a cube keeps a shear stress of about 1 GPa, and aged them: it put a vacancy (neutral, and +2) or a proton at each O, or a hydride beside each metal atom, relaxed, undid that and relaxed again, and kept any form that was over 0.04 eV lower with no O–O or metal–metal bond. A wider search can still find lower ones. A sputtered or ALD film isn't made so, and its structure may differ.", "known_errors": "Such a form is almost never the stable one, and many sites have none. Of about 2,100, 99% lay over the mean of the two neighbouring charges in HSE06, and a neutral H atom by 1.7 to 3.2 eV. In eight small radicals in r²SCAN, each element's largest principal values were on average within 3% of those of PySCF with all electrons. In another, whose spin lies in a p orbital of O, r²SCAN's isotropic part there was 50% too large, and HSE06's 4%. At a Zn with spin in its d shell, the core's term that is left out can exceed the isotropic coupling. In six defects' cells in r²SCAN, four k-points moved the largest isotropic coupling by at most 3%, though in three the gap closed, so a larger cell, which wasn't tried, might not hold the electron so. LAK's and HSE06's values are at r²SCAN's structure, and would differ at their own. No second code has repeated a film.", "lab_check": "Against the largest principal values at ten nuclei, of interstitial Zn in ZnSe, H in CaF₂, muonium in MgO and the radicals ZnH, GaO and InO, HSE06's median miss was 5%, with eight within 30%, which passes our bars of 15% and three quarters. r²SCAN's was 5%, and LAK's 6%. But the only Ga and In among them, in GaO and InO, were 46 and 68% too small in HSE06, 30 and 44% in r²SCAN, and 10 and 12% in LAK. We found no measured coupling of a vacancy, or in a film.", "series": "Hyperfine couplings: added H atoms in amorphous In–Ga–Zn oxide (In:Ga:Zn = 5:1:6)", "cell": {"name": "cell 1, site 138", "atoms_with_no_defect": "In30 Ga6 Zn36 O90", "side_Å": 12.66, "film's_density_g/cm³": 6.14}, "charge": "0", "hydrogen_is": "H on metal", "electrons": "one fewer than O²⁻, OH⁻, H⁻ and H₂ need, as with a neutral H atom or a hole on O", "energy_over_the_mean_of_the_two_neighbouring_charges'_forms_(at_−1,_the_one_that_was_searched_as_H⁻_on_metal)_in_HSE06_in_dft,_which_is_positive_if_this_form_is_never_the_stable_one_eV": 2.11, "spin's_spread": {"r²SCAN": 0.023, "LAK": 0.022, "HSE06": 0.021}, "atom_with_the_most_spin_in_its_sphere": {"r²SCAN": "O 124", "LAK": "O 124", "HSE06": "O 124"}, "nuclei,_which_are_any_H_and_the_atoms_with_the_most_spin_or_contact_density": [{"nucleus": "¹H of atom 162", "neighbours_(and_how_many_O_each_metal_has)": "Ga at 1.78 Å (4 O); nearest O at 1.94 and 2.50 Å", "spin_in_s,_p_and_d": {"r²SCAN": "0.231 0.001 0.000", "LAK": "0.233 0.001 0.000", "HSE06": "0.233 0.001 0.000"}, "isotropic_coupling_MHz": {"HSE06": 890}, "principal_values_MHz": {"HSE06": [883, 890, 898]}}, {"nucleus": "¹⁷O of atom 124", "neighbours_(and_how_many_O_each_metal_has)": "Ga at 1.96 Å (4 O), Zn at 2.00 Å (4 O), In at 2.23 Å (6 O); H at 1.94 Å", "from_the_defect_Å": 1.94, "in_the_perfect_film": "Ga at 1.85 Å (4 O), Zn at 1.98 Å (4 O), In at 2.18 Å (6 O)", "moved_from_there_Å": 0.21, "spin_in_s,_p_and_d": {"r²SCAN": "0.011 0.292 0.000", "LAK": "0.012 0.313 0.000", "HSE06": "0.011 0.308 0.000"}, "isotropic_coupling_MHz": {"HSE06": -75}, "principal_values_MHz": {"HSE06": [-16, -17, -194]}}, {"nucleus": "¹⁷O of atom 157", "neighbours_(and_how_many_O_each_metal_has)": "Ga at 1.94 Å (4 O), Zn at 1.99 Å (4 O), Zn at 2.00 Å (4 O), Zn at 2.10 Å (4 O)", "from_the_defect_Å": 2.54, "in_the_perfect_film": "Ga at 1.88 Å (4 O), Zn at 2.00 Å (4 O), Zn at 2.01 Å (4 O), Zn at 2.18 Å (4 O)", "moved_from_there_Å": 0.13, "spin_in_s,_p_and_d": {"r²SCAN": "0.004 0.059 0.000", "LAK": "0.004 0.060 0.000", "HSE06": "0.004 0.054 0.000"}, "isotropic_coupling_MHz": {"HSE06": -30.9}, "principal_values_MHz": {"HSE06": [-20.0, -20.0, -52.7]}}, {"nucleus": "⁶⁹Ga of atom 30", "neighbours": "O at 1.82, 1.90, 1.94 and 1.96 Å; H at 1.78 Å; nearest metal Zn at 3.11 Å", "from_the_defect_Å": 1.78, "in_the_perfect_film": "O at 1.81, 1.85, 1.88 and 1.90 Å; nearest metal Zn at 3.08 Å", "moved_from_there_Å": 0.12, "spin_in_s,_p_and_d": {"r²SCAN": "-0.007 0.001 0.022", "LAK": "-0.008 -0.001 0.021", "HSE06": "-0.007 0.002 0.022"}, "isotropic_coupling_MHz": {"HSE06": -147}, "principal_values_MHz": {"HSE06": [-118, -159, -163]}}, {"nucleus": "⁶⁷Zn of atom 46", "neighbours": "O at 1.90, 1.96, 2.00 and 2.22 Å; nearest metal Zn at 3.02 Å", "from_the_defect_Å": 2.61, "in_the_perfect_film": "O at 1.91, 1.97, 1.98 and 2.22 Å; nearest metal Zn at 2.97 Å", "moved_from_there_Å": 0.08, "spin_in_s,_p_and_d": {"r²SCAN": "-0.003 -0.003 0.001", "LAK": "-0.003 -0.004 0.001", "HSE06": "-0.003 -0.003 0.000"}, "isotropic_coupling_MHz": {"HSE06": -11.4}, "principal_values_MHz": {"HSE06": [-11.1, -11.4, -11.7]}}, {"nucleus": "¹¹⁵In of atom 21", "neighbours": "O at 2.13, 2.14, 2.23, 2.23, 2.25 and 2.43 Å; nearest metal Zn at 3.29 Å", "from_the_defect_Å": 3.11, "in_the_perfect_film": "O at 2.12, 2.13, 2.18, 2.22, 2.25 and 2.52 Å; nearest metal Zn at 3.31 Å", "moved_from_there_Å": 0.09, "spin_in_s,_p_and_d": {"r²SCAN": "-0.002 -0.002 0.000", "LAK": "-0.002 -0.003 0.000", "HSE06": "-0.002 -0.002 0.000"}, "isotropic_coupling_MHz": {"HSE06": -45.5}, "principal_values_MHz": {"HSE06": [-44.2, -44.4, -47.8]}}, {"nucleus": "⁶⁷Zn of atom 56", "neighbours": "O at 1.95, 1.96, 1.99 and 2.00 Å; nearest metal Zn at 3.04 Å", "from_the_defect_Å": 2.65, "in_the_perfect_film": "O at 1.95, 1.95, 1.99 and 2.00 Å; nearest metal Zn at 3.04 Å", "moved_from_there_Å": 0.01, "spin_in_s,_p_and_d": {"r²SCAN": "-0.002 -0.002 0.001", "LAK": "-0.002 -0.002 0.001", "HSE06": "-0.002 -0.002 0.001"}, "isotropic_coupling_MHz": {"HSE06": -6.7}, "principal_values_MHz": {"HSE06": [-6.4, -6.8, -7.0]}}], "ESR_pattern's_standard_deviation_mT": {"whole": {"r²SCAN": 17.9, "LAK": 18.2, "HSE06": 17.7}, "without_the_nucleus_that_adds_most": {"r²SCAN": 7.9, "LAK": 8.6, "HSE06": 7.8}}, "run_times": ["r²SCAN single point with spin, and hyperfine couplings, in VASP (163 atoms): 1,380 s on 16 vCPUs (Intel Xeon).", "LAK single point with spin, and hyperfine couplings, in VASP (163 atoms): 1,686 s on 16 vCPUs (AMD EPYC).", "HSE06 single point with spin, and hyperfine couplings, in VASP (163 atoms): 4,086 s on 32 vCPUs (AMD EPYC)."]}